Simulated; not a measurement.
{"material": "amorphous Sr₀.₆Ca₀.₄O₁ on GaN", "family": "amorphous insulators on GaN and silicon carbide", "design": {"channel": "GaN", "host": "Sr", "guest": "Ca", "share": 0.4, "nitrogen": 0}, "what": "one periodic stack of amorphous Sr₀.₆Ca₀.₄O₁ and GaN(0001), with two interfaces", "formula": "Ca22Ga120Sr33H18N120O64", "method": "Quenched from the melt with the learned potential PET-MAD, and partly relaxed in r²SCAN with the channel's inner planes held. The barriers use this stack's line-up, HSE06 edges for the channel, and dielectric-dependent PBE0 edges for the vibrating glass. The channel is two mirrored halves, whose backs are capped with hydrogen and face each other across a gap.", "check_against_measurements": {"summary": "Barriers for holes were compared with 18 photoemission values from three groups, mostly of simple oxides on GaN. A change of insulator within one group's values was 0.63 eV off, against 1.03 eV for predicting no change, but among the metal oxides alone it was hardly better than predicting no change. Barriers for electrons failed the same check (1.6 eV off, no better than no change), and oxynitrides, the interface's own dipole and the other properties are unchecked.", "properties": {"barrier for holes": {"bar": "missed, with an error in a change of 0.63 eV, where 0.5 was allowed and predicting no change gives 1.03", "least_change_taken_as_resolved": "0.65 eV"}}, "failed": {"barrier for electrons": "an error in a change of 1.63 eV, against a bar of 0.50 and 1.60 for predicting no change"}}, "known_limit": "Against 12 measured cases on GaN and SiC, ten of this method's conduction edges were within about 0.8 eV, as often high as low. MgO's was about 3 eV too low, and that of an oxide of Al and Ti 1.5 eV too high. So a change in the barrier for electrons between insulators was no better than predicting none.", "caveats": ["By our own rule, a cell is partly crystallised if its cations' strongest Bragg peak is over half a perfect crystal's. Glassy ones have 0.15 to 0.4 of it, and some lie between.", "The hybrid's gaps of these glasses can miss those of real films by about 2 eV either way. Silica's is 9.9 eV against a measured 8.9 (Afanas'ev and Stesmans, 2000), and MgO's barriers on GaN are 2.3 eV for holes and 0.1 for electrons, against a measured 1.2 and 2.8 (Supardan and colleagues, 2019)."], "quench_ps": 13.8, "partly_crystallised": false, "strongest_bragg_peak_of_the_cations": 0.224, "barriers_ev": {"electrons": 0.843, "holes": 0.27}, "r2scan_gap_at_one_k_point_ev": 1.558, "largest_force_left_ev_angstrom": 0.223, "structure_from_learned_potential": {"lattice_angstrom": [[9.567, 5.524, 0.0], [-9.567, 5.524, 0.0], [0.0, 0.0, 55.112]], "sites_fractional": [["Ga", 0.9851, 0.4865, 0.511], ["Ga", 0.1851, 0.8253, 0.5094], ["Ga", 0.0027, 0.9974, 0.5041], ["Ga", 0.1776, 0.3557, 0.5091], ["Ga", 0.3289, 0.6739, 0.5086], ["Ga", 0.3195, 0.1569, 0.5104], ["Ga", 0.5103, 0.4973, 0.5123], ["Ga", 0.6533, 0.8244, 0.5119], ["Ga", 0.5083, 0.0152, 0.5119], ["Ga", 0.6674, 0.3334, 0.5037], ["Ga", 0.8417, 0.6875, 0.51], ["Ga", 0.8487, 0.1606, 0.5107], ["N", 0.1544, 0.6493, 0.4966], ["N", 0.3383, 0.0018, 0.4978], ["N", 0.1636, 0.1751, 0.4975], ["N", 0.3511, 0.5144, 0.498], ["N", 0.4978, 0.8418, 0.4988], ["N", 0.4934, 0.3239, 0.4981], ["N", 0.6671, 0.6679, 0.4983], ["N", 0.8279, 0.9865, 0.4977], ["N", 0.6814, 0.1713, 0.498], ["N", 0.8302, 0.5087, 0.4982], ["N", 0.0187, 0.8381, 0.497], ["N", 0.0006, 0.332, 0.4974], ["Ga", 0.1649, 0.664, 0.4616], ["Ga", 0.3343, 0.0003, 0.4625], ["Ga", 0.1675, 0.1693, 0.4616], ["Ga", 0.3365, 0.5025, 0.4624], ["Ga", 0.5001, 0.8347, 0.4627], ["Ga", 0.4975, 0.3326, 0.4619], ["Ga", 0.666, 0.6667, 0.4628], ["Ga", 0.8308, 0.9979, 0.4618], ["Ga", 0.6683, 0.1651, 0.4619], ["Ga", 0.8352, 0.503, 0.4619], ["Ga", 0.0025, 0.8325, 0.4614], ["Ga", 0.9999, 0.3332, 0.4623], ["N", 0.0, 0.5, 0.4504], ["N", 0.1667, 0.8333, 0.4504], ["N", 0.0, 0.0, 0.4504], ["N", 0.1667, 0.3333, 0.4504], ["N", 0.3333, 0.6667, 0.4504], ["N", 0.3333, 0.1667, 0.4504], ["N", 0.5, 0.5, 0.4504], ["N", 0.6667, 0.8333, 0.4504], ["N", 0.5, 0.0, 0.4504], ["N", 0.6667, 0.3333, 0.4504], ["N", 0.8333, 0.6667, 0.4504], ["N", 0.8333, 0.1667, 0.4504], ["Ga", 0.0, 0.5, 0.4149], ["Ga", 0.1667, 0.8333, 0.4149], ["Ga", 0.0, 0.0, 0.4149], ["Ga", 0.1667, 0.3333, 0.4149], ["Ga", 0.3333, 0.6667, 0.4149], ["Ga", 0.3333, 0.1667, 0.4149], ["Ga", 0.5, 0.5, 0.4149], ["Ga", 0.6667, 0.8333, 0.4149], ["Ga", 0.5, 0.0, 0.4149], ["Ga", 0.6667, 0.3333, 0.4149], ["Ga", 0.8333, 0.6667, 0.4149], ["Ga", 0.8333, 0.1667, 0.4149], ["N", 0.1667, 0.6667, 0.4032], ["N", 0.3333, 1.0, 0.4032], ["N", 0.1667, 0.1667, 0.4032], ["N", 0.3333, 0.5, 0.4032], ["N", 0.5, 0.8333, 0.4032], ["N", 0.5, 0.3333, 0.4032], ["N", 0.6667, 0.6667, 0.4032], ["N", 0.8333, 1.0, 0.4032], ["N", 0.6667, 0.1667, 0.4032], ["N", 0.8333, 0.5, 0.4032], ["N", 0.0, 0.8333, 0.4032], ["N", 1.0, 0.3333, 0.4032], ["Ga", 0.1667, 0.6667, 0.3677], ["Ga", 0.3333, 1.0, 0.3677], ["Ga", 0.1667, 0.1667, 0.3677], ["Ga", 0.3333, 0.5, 0.3677], ["Ga", 0.5, 0.8333, 0.3677], ["Ga", 0.5, 0.3333, 0.3677], ["Ga", 0.6667, 0.6667, 0.3677], ["Ga", 0.8333, 1.0, 0.3677], ["Ga", 0.6667, 0.1667, 0.3677], ["Ga", 0.8333, 0.5, 0.3677], ["Ga", 0.0, 0.8333, 0.3677], ["Ga", 1.0, 0.3333, 0.3677], ["N", 0.0, 0.5, 0.3561], ["N", 0.1667, 0.8333, 0.3561], ["N", 0.0, 0.0, 0.3561], ["N", 0.1667, 0.3333, 0.3561], ["N", 0.3333, 0.6667, 0.3561], ["N", 0.3333, 0.1667, 0.3561], ["N", 0.5, 0.5, 0.3561], ["N", 0.6667, 0.8333, 0.3561], ["N", 0.5, 0.0, 0.3561], ["N", 0.6667, 0.3333, 0.3561], ["N", 0.8333, 0.6667, 0.3561], ["N", 0.8333, 0.1667, 0.3561], ["Ga", 0.0, 0.5, 0.3206], ["Ga", 0.1667, 0.8333, 0.3206], ["Ga", 0.0, 0.0, 0.3206], ["Ga", 0.1667, 0.3333, 0.3206], ["Ga", 0.3333, 0.6667, 0.3206], ["Ga", 0.3333, 0.1667, 0.3206], ["Ga", 0.5, 0.5, 0.3206], ["Ga", 0.6667, 0.8333, 0.3206], ["Ga", 0.5, 0.0, 0.3206], ["Ga", 0.6667, 0.3333, 0.3206], ["Ga", 0.8333, 0.6667, 0.3206], ["Ga", 0.8333, 0.1667, 0.3206], ["N", 0.1667, 0.6667, 0.309], ["N", 0.3333, 1.0, 0.309], ["N", 0.1667, 0.1667, 0.309], ["N", 0.3333, 0.5, 0.309], ["N", 0.5, 0.8333, 0.309], ["N", 0.5, 0.3333, 0.309], ["N", 0.6667, 0.6667, 0.309], ["N", 0.8333, 1.0, 0.309], ["N", 0.6667, 0.1667, 0.309], ["N", 0.8333, 0.5, 0.309], ["N", 0.0, 0.8333, 0.309], ["N", 1.0, 0.3333, 0.309], ["H", 0.3333, 1.0, 0.2905], ["H", 0.1667, 0.1667, 0.2905], ["H", 0.3333, 0.5, 0.2905], ["H", 0.5, 0.8333, 0.2905], ["H", 0.6667, 0.6667, 0.2905], ["H", 0.6667, 0.1667, 0.2905], ["H", 0.8333, 0.5, 0.2905], ["H", 0.0, 0.8333, 0.2905], ["H", 1.0, 0.3333, 0.2905], ["Ga", 0.9924, 0.4872, 0.9991], ["Ga", 0.1664, 0.827, 0.0056], ["Ga", 0.0165, 0.0074, 0.9993], ["Ga", 0.1739, 0.3439, 0.9987], ["Ga", 0.3304, 0.6788, 0.9986], ["Ga", 0.3329, 0.1638, 0.0081], ["Ga", 0.5028, 0.497, 0.9966], ["Ga", 0.663, 0.8281, 0.9968], ["Ga", 0.5078, 0.0096, 0.9961], ["Ga", 0.6708, 0.3326, 0.0076], ["Ga", 0.838, 0.6743, 0.9972], ["Ga", 0.8408, 0.1596, 0.9975], ["N", 0.1568, 0.6569, 0.0128], ["N", 0.3359, 0.9966, 0.0114], ["N", 0.1736, 0.177, 0.013], ["N", 0.3423, 0.5117, 0.01], ["N", 0.5035, 0.8424, 0.0101], ["N", 0.5015, 0.3316, 0.0125], ["N", 0.6666, 0.6633, 0.01], ["N", 0.8381, 0.992, 0.0103], ["N", 0.6755, 0.167, 0.0117], ["N", 0.8338, 0.5052, 0.0116], ["N", 0.0043, 0.8357, 0.0121], ["N", 0.0015, 0.3272, 0.0115], ["Ga", 0.1659, 0.6633, 0.0479], ["Ga", 0.3353, 0.9982, 0.0483], ["Ga", 0.1642, 0.168, 0.0482], ["Ga", 0.335, 0.502, 0.0459], ["Ga", 0.5013, 0.8342, 0.0458], ["Ga", 0.5009, 0.3364, 0.0487], ["Ga", 0.6666, 0.6669, 0.0457], ["Ga", 0.8329, 0.998, 0.0459], ["Ga", 0.6683, 0.1636, 0.0474], ["Ga", 0.8367, 0.5042, 0.0475], ["Ga", 0.9984, 0.8335, 0.0475], ["Ga", 0.9997, 0.3316, 0.0466], ["N", 0.0, 0.5, 0.0587], ["N", 0.1667, 0.8333, 0.0587], ["N", 0.0, 0.0, 0.0587], ["N", 0.1667, 0.3333, 0.0587], ["N", 0.3333, 0.6667, 0.0587], ["N", 0.3333, 0.1667, 0.0587], ["N", 0.5, 0.5, 0.0587], ["N", 0.6667, 0.8333, 0.0587], ["N", 0.5, 0.0, 0.0587], ["N", 0.6667, 0.3333, 0.0587], ["N", 0.8333, 0.6667, 0.0587], ["N", 0.8333, 0.1667, 0.0587], ["Ga", 0.0, 0.5, 0.0943], ["Ga", 0.1667, 0.8333, 0.0943], ["Ga", 0.0, 0.0, 0.0943], ["Ga", 0.1667, 0.3333, 0.0943], ["Ga", 0.3333, 0.6667, 0.0943], ["Ga", 0.3333, 0.1667, 0.0943], ["Ga", 0.5, 0.5, 0.0943], ["Ga", 0.6667, 0.8333, 0.0943], ["Ga", 0.5, 0.0, 0.0943], ["Ga", 0.6667, 0.3333, 0.0943], ["Ga", 0.8333, 0.6667, 0.0943], ["Ga", 0.8333, 0.1667, 0.0943], ["N", 0.1667, 0.6667, 0.1059], ["N", 0.3333, 1.0, 0.1059], ["N", 0.1667, 0.1667, 0.1059], ["N", 0.3333, 0.5, 0.1059], ["N", 0.5, 0.8333, 0.1059], ["N", 0.5, 0.3333, 0.1059], ["N", 0.6667, 0.6667, 0.1059], ["N", 0.8333, 1.0, 0.1059], ["N", 0.6667, 0.1667, 0.1059], ["N", 0.8333, 0.5, 0.1059], ["N", 0.0, 0.8333, 0.1059], ["N", 1.0, 0.3333, 0.1059], ["Ga", 0.1667, 0.6667, 0.1414], ["Ga", 0.3333, 1.0, 0.1414], ["Ga", 0.1667, 0.1667, 0.1414], ["Ga", 0.3333, 0.5, 0.1414], ["Ga", 0.5, 0.8333, 0.1414], ["Ga", 0.5, 0.3333, 0.1414], ["Ga", 0.6667, 0.6667, 0.1414], ["Ga", 0.8333, 1.0, 0.1414], ["Ga", 0.6667, 0.1667, 0.1414], ["Ga", 0.8333, 0.5, 0.1414], ["Ga", 0.0, 0.8333, 0.1414], ["Ga", 1.0, 0.3333, 0.1414], ["N", 0.0, 0.5, 0.153], ["N", 0.1667, 0.8333, 0.153], ["N", 0.0, 0.0, 0.153], ["N", 0.1667, 0.3333, 0.153], ["N", 0.3333, 0.6667, 0.153], ["N", 0.3333, 0.1667, 0.153], ["N", 0.5, 0.5, 0.153], ["N", 0.6667, 0.8333, 0.153], ["N", 0.5, 0.0, 0.153], ["N", 0.6667, 0.3333, 0.153], ["N", 0.8333, 0.6667, 0.153], ["N", 0.8333, 0.1667, 0.153], ["Ga", 0.0, 0.5, 0.1885], ["Ga", 0.1667, 0.8333, 0.1885], ["Ga", 0.0, 0.0, 0.1885], ["Ga", 0.1667, 0.3333, 0.1885], ["Ga", 0.3333, 0.6667, 0.1885], ["Ga", 0.3333, 0.1667, 0.1885], ["Ga", 0.5, 0.5, 0.1885], ["Ga", 0.6667, 0.8333, 0.1885], ["Ga", 0.5, 0.0, 0.1885], ["Ga", 0.6667, 0.3333, 0.1885], ["Ga", 0.8333, 0.6667, 0.1885], ["Ga", 0.8333, 0.1667, 0.1885], ["N", 0.1667, 0.6667, 0.2001], ["N", 0.3333, 1.0, 0.2001], ["N", 0.1667, 0.1667, 0.2001], ["N", 0.3333, 0.5, 0.2001], ["N", 0.5, 0.8333, 0.2001], ["N", 0.5, 0.3333, 0.2001], ["N", 0.6667, 0.6667, 0.2001], ["N", 0.8333, 1.0, 0.2001], ["N", 0.6667, 0.1667, 0.2001], ["N", 0.8333, 0.5, 0.2001], ["N", 0.0, 0.8333, 0.2001], ["N", 1.0, 0.3333, 0.2001], ["H", 0.3333, 1.0, 0.2186], ["H", 0.1667, 0.1667, 0.2186], ["H", 0.3333, 0.5, 0.2186], ["H", 0.5, 0.8333, 0.2186], ["H", 0.6667, 0.6667, 0.2186], ["H", 0.6667, 0.1667, 0.2186], ["H", 0.8333, 0.5, 0.2186], ["H", 0.0, 0.8333, 0.2186], ["H", 1.0, 0.3333, 0.2186], ["O", 0.6553, 0.8333, 0.7964], ["Sr", 0.143, 0.5459, 0.568], ["Sr", 0.5985, 0.6274, 0.818], ["Sr", 0.7662, 0.1102, 0.688], ["Sr", 0.9245, 0.2396, 0.6197], ["O", 0.3839, 0.5157, 0.6658], ["O", 0.7679, 0.3595, 0.762], ["O", 0.7604, 0.1954, 0.9162], ["Sr", 0.5076, 0.2314, 0.7549], ["O", 0.0803, 0.4688, 0.6404], ["O", 0.2543, 0.1178, 0.5417], ["Ca", 0.4669, 0.8926, 0.5687], ["O", 0.1869, 0.3417, 0.7405], ["Sr", 0.7212, 0.317, 0.8254], ["Sr", 0.2351, 0.2672, 0.7803], ["Ca", 0.16, 0.8977, 0.5641], ["Ca", 0.8234, 0.9087, 0.5633], ["Sr", 0.458, 0.2329, 0.5671], ["O", 0.8035, 0.6141, 0.6848], ["Sr", 0.941, 0.7034, 0.8394], ["O", 0.1123, 0.311, 0.5939], ["O", 0.4997, 0.4473, 0.9646], ["O", 0.1963, 0.355, 0.9662], ["O", 0.4966, 0.5927, 0.9079], ["O", 0.9338, 0.4578, 0.8488], ["Ca", 0.0228, 0.3059, 0.8397], ["O", 0.0384, 0.6995, 0.5887], ["O", 0.29, 0.7167, 0.9683], ["O", 0.1453, 0.2087, 0.8221], ["O", 0.0468, 0.7884, 0.6467], ["O", 0.5499, 0.4725, 0.544], ["Sr", 0.9809, 0.9897, 0.6657], ["O", 0.6874, 0.3352, 0.5867], ["Ca", 0.2431, 0.0474, 0.8205], ["O", 0.4974, 0.4394, 0.7724], ["O", 0.9468, 0.0306, 0.6258], ["O", 0.0424, 0.9951, 0.5799], ["Sr", 0.7766, 0.0873, 0.8804], ["Sr", 0.5458, 0.1117, 0.6208], ["Sr", 0.6361, 0.4577, 0.6161], ["Ca", 0.7797, 0.7689, 0.7073], ["O", 0.4755, 0.8936, 0.6441], ["Sr", 0.0119, 0.2728, 0.9364], ["Ca", 0.6393, 0.7681, 0.8833], ["Ca", 0.4391, 0.4871, 0.7354], ["O", 0.2047, 0.219, 0.9163], ["Sr", 0.058, 0.6435, 0.9438], ["O", 0.0258, 0.5468, 0.6932], ["O", 0.6881, 0.3404, 0.6489], ["Sr", 0.6792, 0.6004, 0.9344], ["O", 0.644, 0.8084, 0.9633], ["O", 0.8803, 0.7673, 0.5405], ["Sr", 0.2644, 0.4213, 0.8925], ["Sr", 0.717, 0.8715, 0.7548], ["O", 0.9689, 0.0594, 0.7682], ["Sr", 0.6691, 0.871, 0.6247], ["O", 0.6928, 0.0484, 0.5952], ["Ca", 0.3918, 0.9898, 0.8679], ["O", 0.206, 0.4159, 0.5407], ["O", 0.4785, 0.0978, 0.834], ["O", 0.9473, 0.444, 0.9676], ["Sr", 0.9258, 0.2599, 0.7577], ["Ca", 0.9145, 0.5217, 0.6565], ["Sr", 0.0621, 0.8994, 0.7644], ["Ca", 0.1078, 0.2063, 0.5576], ["Sr", 0.3644, 0.5821, 0.9455], ["O", 0.7152, 0.7001, 0.5967], ["O", 0.2596, 0.7843, 0.5383], ["O", 0.1768, 0.9455, 0.8619], ["O", 0.6068, 0.8044, 0.5448], ["O", 0.833, 0.5196, 0.9212], ["O", 0.3725, 0.6746, 0.5907], ["Sr", 0.4881, 0.7497, 0.6806], ["Sr", 0.2992, 0.4855, 0.6222], ["O", 0.8699, 0.7112, 0.9651], ["O", 0.7583, 0.7803, 0.8491], ["O", 0.3478, 0.986, 0.5922], ["O", 0.8318, 0.1208, 0.9651], ["O", 0.7439, 0.5363, 0.8147], ["Sr", 0.0636, 0.0471, 0.8859], ["Ca", 0.643, 0.9939, 0.9423], ["O", 0.2932, 0.0899, 0.7763], ["O", 0.8851, 0.1265, 0.5424], ["O", 0.0383, 0.8649, 0.8072], ["O", 0.5462, 0.0836, 0.5434], ["Ca", 0.877, 0.9174, 0.9501], ["O", 0.0061, 0.2033, 0.6828], ["Sr", 0.2354, 0.7743, 0.6213], ["O", 0.8072, 0.1405, 0.8309], ["Ca", 0.2799, 0.2232, 0.9521], ["O", 0.7343, 0.8899, 0.6732], ["O", 0.5497, 0.3709, 0.7182], ["O", 0.0263, 0.9312, 0.707], ["Ca", 0.7352, 0.5377, 0.7748], ["O", 0.8093, 0.0918, 0.7281], ["Ca", 0.0497, 0.7631, 0.6877], ["Sr", 0.8163, 0.4934, 0.7215], ["Sr", 0.56, 0.432, 0.6775], ["O", 0.8189, 0.9263, 0.9103], ["Sr", 0.934, 0.4352, 0.8918], ["Ca", 0.0434, 0.1349, 0.7214], ["Sr", 0.5814, 0.9484, 0.8259], ["O", 0.0254, 0.2526, 0.8783], ["O", 0.398, 0.3302, 0.6071], ["O", 0.0839, 0.0352, 0.9682], ["Ca", 0.141, 0.4338, 0.6789], ["Ca", 0.95, 0.8182, 0.6104], ["Ca", 0.1663, 0.1487, 0.6081], ["Sr", 0.821, 0.5625, 0.5643], ["Ca", 0.5151, 0.6131, 0.5693], ["O", 0.1473, 0.5103, 0.9182], ["Ca", 0.7581, 0.2102, 0.563], ["Sr", 0.7256, 0.3168, 0.9474], ["O", 0.5324, 0.0795, 0.9655], ["Sr", 0.9045, 0.9863, 0.8127], ["O", 0.5388, 0.898, 0.8699], ["O", 0.9252, 0.4434, 0.5428], ["O", 0.8341, 0.7002, 0.7453], ["O", 0.5608, 0.7078, 0.7206]]}, "structure_after_r2scan": {"lattice_angstrom": [[9.567, 5.524, 0.0], [-9.567, 5.524, 0.0], [0.0, 0.0, 55.112]], "sites_fractional": [["Ga", 0.9825, 0.4866, 0.5109], ["Ga", 0.1824, 0.8248, 0.5089], ["Ga", 0.0025, 0.9985, 0.5048], ["Ga", 0.1762, 0.3564, 0.5095], ["Ga", 0.3262, 0.6772, 0.5098], ["Ga", 0.3164, 0.1561, 0.5101], ["Ga", 0.5077, 0.4974, 0.5121], ["Ga", 0.6504, 0.8238, 0.5117], ["Ga", 0.5059, 0.0146, 0.5119], ["Ga", 0.6655, 0.3335, 0.5044], ["Ga", 0.84, 0.687, 0.51], ["Ga", 0.8449, 0.1603, 0.5109], ["N", 0.1523, 0.649, 0.4964], ["N", 0.3361, 0.0013, 0.4977], ["N", 0.1621, 0.1764, 0.4973], ["N", 0.3486, 0.5163, 0.4984], ["N", 0.4958, 0.842, 0.4986], ["N", 0.4914, 0.3237, 0.4981], ["N", 0.6657, 0.6678, 0.4982], ["N", 0.8271, 0.9869, 0.4978], ["N", 0.6792, 0.1715, 0.498], ["N", 0.8281, 0.5085, 0.498], ["N", 0.0171, 0.8386, 0.497], ["N", 0.9988, 0.3318, 0.4976], ["Ga", 0.1648, 0.6637, 0.4617], ["Ga", 0.3343, 0.0003, 0.4625], ["Ga", 0.167, 0.1694, 0.4618], ["Ga", 0.3365, 0.5033, 0.4628], ["Ga", 0.4995, 0.8346, 0.4629], ["Ga", 0.4973, 0.3325, 0.4622], ["Ga", 0.6659, 0.6668, 0.4629], ["Ga", 0.8308, 0.9978, 0.4622], ["Ga", 0.6682, 0.1654, 0.4622], ["Ga", 0.8347, 0.5029, 0.4621], ["Ga", 0.0025, 0.8329, 0.4616], ["Ga", 0.9998, 0.3332, 0.4625], ["N", 0.0, 0.5, 0.4504], ["N", 0.1667, 0.8333, 0.4504], ["N", 0.0, 0.0, 0.4504], ["N", 0.1667, 0.3333, 0.4504], ["N", 0.3333, 0.6667, 0.4504], ["N", 0.3333, 0.1667, 0.4504], ["N", 0.5, 0.5, 0.4504], ["N", 0.6667, 0.8333, 0.4504], ["N", 0.5, 0.0, 0.4504], ["N", 0.6667, 0.3333, 0.4504], ["N", 0.8333, 0.6667, 0.4504], ["N", 0.8333, 0.1667, 0.4504], ["Ga", 0.0, 0.5, 0.4149], ["Ga", 0.1667, 0.8333, 0.4149], ["Ga", 0.0, 0.0, 0.4149], ["Ga", 0.1667, 0.3333, 0.4149], ["Ga", 0.3333, 0.6667, 0.4149], ["Ga", 0.3333, 0.1667, 0.4149], ["Ga", 0.5, 0.5, 0.4149], ["Ga", 0.6667, 0.8333, 0.4149], ["Ga", 0.5, 0.0, 0.4149], ["Ga", 0.6667, 0.3333, 0.4149], ["Ga", 0.8333, 0.6667, 0.4149], ["Ga", 0.8333, 0.1667, 0.4149], ["N", 0.1667, 0.6667, 0.4032], ["N", 0.3333, 1.0, 0.4032], ["N", 0.1667, 0.1667, 0.4032], ["N", 0.3333, 0.5, 0.4032], ["N", 0.5, 0.8333, 0.4032], ["N", 0.5, 0.3333, 0.4032], ["N", 0.6667, 0.6667, 0.4032], ["N", 0.8333, 1.0, 0.4032], ["N", 0.6667, 0.1667, 0.4032], ["N", 0.8333, 0.5, 0.4032], ["N", 0.0, 0.8333, 0.4032], ["N", 1.0, 0.3333, 0.4032], ["Ga", 0.1667, 0.6667, 0.3677], ["Ga", 0.3333, 1.0, 0.3677], ["Ga", 0.1667, 0.1667, 0.3677], ["Ga", 0.3333, 0.5, 0.3677], ["Ga", 0.5, 0.8333, 0.3677], ["Ga", 0.5, 0.3333, 0.3677], ["Ga", 0.6667, 0.6667, 0.3677], ["Ga", 0.8333, 1.0, 0.3677], ["Ga", 0.6667, 0.1667, 0.3677], ["Ga", 0.8333, 0.5, 0.3677], ["Ga", 0.0, 0.8333, 0.3677], ["Ga", 1.0, 0.3333, 0.3677], ["N", 0.0, 0.5, 0.3561], ["N", 0.1667, 0.8333, 0.3561], ["N", 0.0, 0.0, 0.3561], ["N", 0.1667, 0.3333, 0.3561], ["N", 0.3333, 0.6667, 0.3561], ["N", 0.3333, 0.1667, 0.3561], ["N", 0.5, 0.5, 0.3561], ["N", 0.6667, 0.8333, 0.3561], ["N", 0.5, 0.0, 0.3561], ["N", 0.6667, 0.3333, 0.3561], ["N", 0.8333, 0.6667, 0.3561], ["N", 0.8333, 0.1667, 0.3561], ["Ga", 0.0, 0.5, 0.3206], ["Ga", 0.1667, 0.8333, 0.3206], ["Ga", 0.0, 0.0, 0.3206], ["Ga", 0.1667, 0.3333, 0.3206], ["Ga", 0.3333, 0.6667, 0.3206], ["Ga", 0.3333, 0.1667, 0.3206], ["Ga", 0.5, 0.5, 0.3206], ["Ga", 0.6667, 0.8333, 0.3206], ["Ga", 0.5, 0.0, 0.3206], ["Ga", 0.6667, 0.3333, 0.3206], ["Ga", 0.8333, 0.6667, 0.3206], ["Ga", 0.8333, 0.1667, 0.3206], ["N", 0.1667, 0.6667, 0.309], ["N", 0.3333, 1.0, 0.309], ["N", 0.1667, 0.1667, 0.309], ["N", 0.3333, 0.5, 0.309], ["N", 0.5, 0.8333, 0.309], ["N", 0.5, 0.3333, 0.309], ["N", 0.6667, 0.6667, 0.309], ["N", 0.8333, 1.0, 0.309], ["N", 0.6667, 0.1667, 0.309], ["N", 0.8333, 0.5, 0.309], ["N", 0.0, 0.8333, 0.309], ["N", 1.0, 0.3333, 0.309], ["H", 0.3333, 1.0, 0.2905], ["H", 0.1667, 0.1667, 0.2905], ["H", 0.3333, 0.5, 0.2905], ["H", 0.5, 0.8333, 0.2905], ["H", 0.6667, 0.6667, 0.2905], ["H", 0.6667, 0.1667, 0.2905], ["H", 0.8333, 0.5, 0.2905], ["H", 0.0, 0.8333, 0.2905], ["H", 1.0, 0.3333, 0.2905], ["Ga", 0.9857, 0.4873, 0.9988], ["Ga", 0.177, 0.8198, 0.9994], ["Ga", 0.0173, 0.0047, 0.9984], ["Ga", 0.1699, 0.3475, 0.9984], ["Ga", 0.3238, 0.6803, 0.0013], ["Ga", 0.3314, 0.1628, 0.0065], ["Ga", 0.4997, 0.4948, 0.9966], ["Ga", 0.6571, 0.8271, 0.9967], ["Ga", 0.5044, 0.0124, 0.9963], ["Ga", 0.6688, 0.3319, 0.0075], ["Ga", 0.8357, 0.6787, 0.9976], ["Ga", 0.8372, 0.1572, 0.9977], ["N", 0.1496, 0.6489, 0.0142], ["N", 0.3339, 0.9966, 0.0113], ["N", 0.1727, 0.179, 0.012], ["N", 0.3404, 0.5128, 0.0099], ["N", 0.4996, 0.8429, 0.0103], ["N", 0.4992, 0.3308, 0.0126], ["N", 0.6621, 0.6636, 0.0101], ["N", 0.8366, 0.9894, 0.01], ["N", 0.6745, 0.1667, 0.0119], ["N", 0.8295, 0.5066, 0.0117], ["N", 0.013, 0.835, 0.0104], ["N", 0.9966, 0.3273, 0.0111], ["Ga", 0.1643, 0.6641, 0.0482], ["Ga", 0.3336, 0.9969, 0.0474], ["Ga", 0.1645, 0.1683, 0.0475], ["Ga", 0.3346, 0.5021, 0.0459], ["Ga", 0.5014, 0.835, 0.0461], ["Ga", 0.4998, 0.3353, 0.0485], ["Ga", 0.6661, 0.6667, 0.0457], ["Ga", 0.8333, 0.9975, 0.0456], ["Ga", 0.6681, 0.1636, 0.0474], ["Ga", 0.8364, 0.5045, 0.0473], ["Ga", 0.0019, 0.8334, 0.046], ["Ga", 0.9992, 0.3324, 0.0463], ["N", 0.0, 0.5, 0.0587], ["N", 0.1667, 0.8333, 0.0587], ["N", 0.0, 0.0, 0.0587], ["N", 0.1667, 0.3333, 0.0587], ["N", 0.3333, 0.6667, 0.0587], ["N", 0.3333, 0.1667, 0.0587], ["N", 0.5, 0.5, 0.0587], ["N", 0.6667, 0.8333, 0.0587], ["N", 0.5, 0.0, 0.0587], ["N", 0.6667, 0.3333, 0.0587], ["N", 0.8333, 0.6667, 0.0587], ["N", 0.8333, 0.1667, 0.0587], ["Ga", 0.0, 0.5, 0.0943], ["Ga", 0.1667, 0.8333, 0.0943], ["Ga", 0.0, 0.0, 0.0943], ["Ga", 0.1667, 0.3333, 0.0943], ["Ga", 0.3333, 0.6667, 0.0943], ["Ga", 0.3333, 0.1667, 0.0943], ["Ga", 0.5, 0.5, 0.0943], ["Ga", 0.6667, 0.8333, 0.0943], ["Ga", 0.5, 0.0, 0.0943], ["Ga", 0.6667, 0.3333, 0.0943], ["Ga", 0.8333, 0.6667, 0.0943], ["Ga", 0.8333, 0.1667, 0.0943], ["N", 0.1667, 0.6667, 0.1059], ["N", 0.3333, 1.0, 0.1059], ["N", 0.1667, 0.1667, 0.1059], ["N", 0.3333, 0.5, 0.1059], ["N", 0.5, 0.8333, 0.1059], ["N", 0.5, 0.3333, 0.1059], ["N", 0.6667, 0.6667, 0.1059], ["N", 0.8333, 1.0, 0.1059], ["N", 0.6667, 0.1667, 0.1059], ["N", 0.8333, 0.5, 0.1059], ["N", 0.0, 0.8333, 0.1059], ["N", 1.0, 0.3333, 0.1059], ["Ga", 0.1667, 0.6667, 0.1414], ["Ga", 0.3333, 1.0, 0.1414], ["Ga", 0.1667, 0.1667, 0.1414], ["Ga", 0.3333, 0.5, 0.1414], ["Ga", 0.5, 0.8333, 0.1414], ["Ga", 0.5, 0.3333, 0.1414], ["Ga", 0.6667, 0.6667, 0.1414], ["Ga", 0.8333, 1.0, 0.1414], ["Ga", 0.6667, 0.1667, 0.1414], ["Ga", 0.8333, 0.5, 0.1414], ["Ga", 0.0, 0.8333, 0.1414], ["Ga", 1.0, 0.3333, 0.1414], ["N", 0.0, 0.5, 0.153], ["N", 0.1667, 0.8333, 0.153], ["N", 0.0, 0.0, 0.153], ["N", 0.1667, 0.3333, 0.153], ["N", 0.3333, 0.6667, 0.153], ["N", 0.3333, 0.1667, 0.153], ["N", 0.5, 0.5, 0.153], ["N", 0.6667, 0.8333, 0.153], ["N", 0.5, 0.0, 0.153], ["N", 0.6667, 0.3333, 0.153], ["N", 0.8333, 0.6667, 0.153], ["N", 0.8333, 0.1667, 0.153], ["Ga", 0.0, 0.5, 0.1885], ["Ga", 0.1667, 0.8333, 0.1885], ["Ga", 0.0, 0.0, 0.1885], ["Ga", 0.1667, 0.3333, 0.1885], ["Ga", 0.3333, 0.6667, 0.1885], ["Ga", 0.3333, 0.1667, 0.1885], ["Ga", 0.5, 0.5, 0.1885], ["Ga", 0.6667, 0.8333, 0.1885], ["Ga", 0.5, 0.0, 0.1885], ["Ga", 0.6667, 0.3333, 0.1885], ["Ga", 0.8333, 0.6667, 0.1885], ["Ga", 0.8333, 0.1667, 0.1885], ["N", 0.1667, 0.6667, 0.2001], ["N", 0.3333, 1.0, 0.2001], ["N", 0.1667, 0.1667, 0.2001], ["N", 0.3333, 0.5, 0.2001], ["N", 0.5, 0.8333, 0.2001], ["N", 0.5, 0.3333, 0.2001], ["N", 0.6667, 0.6667, 0.2001], ["N", 0.8333, 1.0, 0.2001], ["N", 0.6667, 0.1667, 0.2001], ["N", 0.8333, 0.5, 0.2001], ["N", 0.0, 0.8333, 0.2001], ["N", 1.0, 0.3333, 0.2001], ["H", 0.3333, 1.0, 0.2186], ["H", 0.1667, 0.1667, 0.2186], ["H", 0.3333, 0.5, 0.2186], ["H", 0.5, 0.8333, 0.2186], ["H", 0.6667, 0.6667, 0.2186], ["H", 0.6667, 0.1667, 0.2186], ["H", 0.8333, 0.5, 0.2186], ["H", 0.0, 0.8333, 0.2186], ["H", 1.0, 0.3333, 0.2186], ["O", 0.6049, 0.8444, 0.7958], ["Sr", 0.1304, 0.5404, 0.5687], ["Sr", 0.5452, 0.6342, 0.8168], ["Sr", 0.7255, 0.1062, 0.6857], ["Sr", 0.9036, 0.235, 0.6217], ["O", 0.3549, 0.511, 0.6653], ["O", 0.72, 0.3601, 0.7623], ["O", 0.7414, 0.2224, 0.9181], ["Sr", 0.4592, 0.2366, 0.7558], ["O", 0.0578, 0.4715, 0.6405], ["O", 0.2418, 0.1111, 0.5408], ["Ca", 0.4549, 0.8913, 0.5695], ["O", 0.143, 0.3435, 0.7382], ["Sr", 0.6677, 0.3231, 0.8266], ["Sr", 0.1856, 0.2753, 0.7793], ["Ca", 0.1456, 0.8932, 0.5641], ["Ca", 0.8113, 0.8993, 0.5637], ["Sr", 0.4432, 0.2274, 0.5671], ["O", 0.7703, 0.6141, 0.6848], ["Sr", 0.8846, 0.7114, 0.8397], ["O", 0.0874, 0.3067, 0.5941], ["O", 0.4938, 0.4345, 0.9651], ["O", 0.1877, 0.3819, 0.9658], ["O", 0.4555, 0.6105, 0.9104], ["O", 0.8835, 0.4685, 0.8492], ["Ca", 0.9759, 0.3203, 0.8393], ["O", 0.0266, 0.6986, 0.5886], ["O", 0.259, 0.7593, 0.9735], ["O", 0.0925, 0.2192, 0.821], ["O", 0.022, 0.7822, 0.6472], ["O", 0.5449, 0.4706, 0.5438], ["Sr", 0.9475, 0.9844, 0.6658], ["O", 0.6724, 0.3324, 0.5868], ["Ca", 0.1927, 0.056, 0.8203], ["O", 0.4497, 0.4446, 0.7718], ["O", 0.9255, 0.0225, 0.625], ["O", 0.0325, 0.9937, 0.5798], ["Sr", 0.7354, 0.1109, 0.8808], ["Sr", 0.5228, 0.1084, 0.621], ["Sr", 0.6149, 0.4542, 0.6157], ["Ca", 0.7417, 0.7675, 0.7074], ["O", 0.4499, 0.891, 0.6435], ["Sr", 0.9868, 0.3015, 0.9375], ["Ca", 0.5953, 0.7852, 0.8845], ["Ca", 0.3956, 0.4896, 0.7343], ["O", 0.1664, 0.2345, 0.9159], ["Sr", 0.0127, 0.6618, 0.9438], ["O", 0.9909, 0.5433, 0.6936], ["O", 0.6583, 0.3366, 0.649], ["Sr", 0.6437, 0.6206, 0.9362], ["O", 0.6258, 0.8122, 0.9635], ["O", 0.8791, 0.7666, 0.5405], ["Sr", 0.2303, 0.4376, 0.8925], ["Sr", 0.6687, 0.8757, 0.754], ["O", 0.9209, 0.0659, 0.7672], ["Sr", 0.6421, 0.8634, 0.6245], ["O", 0.6712, 0.0456, 0.596], ["Ca", 0.3374, 0.9939, 0.8682], ["O", 0.2022, 0.4143, 0.5412], ["O", 0.4272, 0.1006, 0.8344], ["O", 0.9284, 0.4542, 0.9671], ["Sr", 0.8768, 0.2606, 0.7562], ["Ca", 0.8865, 0.5193, 0.6569], ["Sr", 0.0139, 0.9043, 0.7645], ["Ca", 0.0955, 0.2039, 0.5581], ["Sr", 0.3244, 0.6192, 0.9446], ["O", 0.7021, 0.6971, 0.5952], ["O", 0.261, 0.7795, 0.5375], ["O", 0.1253, 0.9576, 0.8623], ["O", 0.5983, 0.7985, 0.5443], ["O", 0.7983, 0.5392, 0.9214], ["O", 0.3616, 0.6719, 0.5911], ["Sr", 0.4542, 0.7467, 0.6798], ["Sr", 0.2754, 0.4817, 0.6225], ["O", 0.8501, 0.7223, 0.9654], ["O", 0.6946, 0.7867, 0.849], ["O", 0.3336, 0.983, 0.5913], ["O", 0.832, 0.12, 0.9653], ["O", 0.6903, 0.5416, 0.815], ["Sr", 0.0198, 0.0662, 0.8854], ["Ca", 0.6431, 0.0148, 0.9412], ["O", 0.2425, 0.0972, 0.7769], ["O", 0.8751, 0.1242, 0.5427], ["O", 0.9847, 0.8742, 0.8075], ["O", 0.5393, 0.0828, 0.5433], ["Ca", 0.8667, 0.937, 0.9502], ["O", 0.9663, 0.2002, 0.6802], ["Sr", 0.2107, 0.7681, 0.6223], ["O", 0.759, 0.1502, 0.8332], ["Ca", 0.2589, 0.2419, 0.9504], ["O", 0.7006, 0.8858, 0.6716], ["O", 0.512, 0.3761, 0.7184], ["O", 0.9879, 0.9302, 0.7071], ["Ca", 0.6887, 0.5411, 0.775], ["O", 0.7655, 0.0925, 0.7261], ["Ca", 0.0136, 0.7588, 0.6888], ["Sr", 0.7745, 0.4917, 0.7221], ["Sr", 0.5271, 0.4291, 0.6773], ["O", 0.7791, 0.9466, 0.9113], ["Sr", 0.9038, 0.4567, 0.8919], ["Ca", 0.9991, 0.1345, 0.7206], ["Sr", 0.5369, 0.9536, 0.8278], ["O", 0.989, 0.2786, 0.8782], ["O", 0.3771, 0.3289, 0.6051], ["O", 0.0802, 0.0401, 0.9669], ["Ca", 0.1078, 0.4312, 0.6796], ["Ca", 0.9329, 0.8162, 0.6107], ["Ca", 0.1455, 0.1459, 0.6085], ["Sr", 0.8095, 0.5591, 0.5646], ["Ca", 0.4983, 0.605, 0.569], ["O", 0.1212, 0.5401, 0.9186], ["Ca", 0.7471, 0.2053, 0.5642], ["Sr", 0.6867, 0.3379, 0.9479], ["O", 0.5296, 0.0886, 0.9662], ["Sr", 0.8556, 0.9982, 0.8118], ["O", 0.4969, 0.9178, 0.8727], ["O", 0.9184, 0.4439, 0.5425], ["O", 0.7903, 0.7014, 0.7454], ["O", 0.522, 0.7117, 0.72]]}, "definitions": "The barrier for holes is the channel's valence edge less the insulator's, and that for electrons is the insulator's conduction edge less the channel's. By our own rule, the glass's valence edge passes over one filled level for every 20 anions, which in oxides usually puts it 0.2 to 0.7 eV under the highest, and with nitrogen can put it further. Its conduction edge passes over up to as many empty levels that are spread over fewer than ten atoms.", "run_times": ["r²SCAN and HSE06 on the channel's crystal (4 atoms): 11 s on 16 vCPUs (Intel Xeon).", "melt, quench and vibrations of the glass with PET-MAD, 6 runs (104 atoms): 2,603 to 2,677 s each on 4 vCPUs (AMD EPYC).", "r²SCAN relaxation of the glass in the DFT code, 6 runs (104 atoms): 153 to 1,244 s each on 16 vCPUs (AMD EPYC, Intel Xeon).", "levels of the glass in the DFT code, once with HSE06 and twice with dielectric-dependent PBE0, 6 runs (104 atoms): 295 to 1,127 s each on 16 vCPUs (AMD EPYC, Intel Xeon).", "melt and quench of the insulator on the channel with PET-MAD, 10 runs (287 atoms): 1,364 to 3,311 s each on 16 vCPUs (AMD EPYC).", "r²SCAN relaxation of the stack in the DFT code, 10 runs (377 atoms): 478 to 1,811 s each on 16 vCPUs (AMD EPYC, Intel Xeon)."]}